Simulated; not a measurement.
{"subject": "Diffusion of one Ag adatom at a B step (with a triangular microfacet) of Au(111)", "series": ["Adatoms at a B step (with a triangular microfacet) of Au(111), in which the adatom changes", "Ag adatoms at a B step (with a triangular microfacet) of metals' close-packed faces, in which the substrate's metal changes"], "substrate": "The cell has Au₉₆ and one adatom, in 11.60 × 13.60 Å at 90°, and is 25.6 Å high. It was cut from the fcc crystal (a = 4.101 Å in r²SCAN+rVV10), with close-packed rows along x, and its lowest 48 atoms are held. The slab is the vicinal (3 3 2) face, whose straight steps have no kinks and lie only five or six rows apart. The clean slab was relaxed in each semilocal method, also from one random shake, which found nothing lower by over 0.02 eV. No other reconstruction was tried, whatever the real face does.", "method": {"r²SCAN+rVV10": "Plane-wave PAW in the DFT code, with a cutoff of 450 eV (the middle of a smooth one), 3 × 3 k-points centred on Γ, Gaussian smearing of 0.15 eV extrapolated to zero, and a dipole correction. Sites and saddles were run without spin, unless a test of each found a lower magnetic state. Each site and saddle is converged to 0.03 eV/Å on DFT's own forces, and each saddle's DFT curvature along its path is negative or nearly zero, unless a doubt says otherwise. Forces had an SCF tolerance of 1e-6 eV an atom, which is looser than the default. Each energy had the default, and the program's search for lower electronic states.", "PBEsol": "Converged in the same way at its own lattice constant (-0.4%), with a cutoff of 420 eV. Its points began at r²SCAN+rVV10's, and it had no search of its own for other sites or paths.", "RPBE": "Converged in the same way at its own lattice constant (+2.4%), with a cutoff of 420 eV. Its points began at r²SCAN+rVV10's, and it had no search of its own for other sites or paths.", "search": "The learned potential PET-MAD-S v1.6.0, corrected to this case's 26 r²SCAN+rVV10 points, proposed the structures. From 19 unlike places it found 5 sites and traced 3 paths between sites, and 3 exchanges with one surface atom, of which DFT followed the lowest if it came within about 0.6 eV of the hops. Every energy here is DFT's, but which sites a saddle joins, and the stability of each point in other directions, rest on that corrected potential.", "left_out": "The energies have no zero-point or thermal part, and no spin–orbit coupling. The cell is neutral, and the surface has no defects but those named."}, "known_errors": ["Against 5 measured barriers along steps, r²SCAN+rVV10's median error is 35% (0.27 eV), and against 10 measured Ehrlich–Schwoebel barriers it is 0.15 eV (120% of their mean size), with 0.68 eV the worst. PBEsol's are 39% and 136%, and RPBE's 30% and 98%. Always guessing the median measured value would err by 18% and 0.05 eV (44%), so both miss our marks. It was noticed afterwards that one measured descent probably counts from a trap at the step's brink. Counted so, r²SCAN+rVV10's median error falls to 0.10 eV (85%), which still misses. Real steps have kinks, at which descent can be easier. On flat faces, mostly of metals, r²SCAN+rVV10's barriers have a median error of 26% against 87 measurements, which misses our mark of 20%.", "Against 26 measured adsorption energies of metal atoms, nearly all on metals, r²SCAN+rVV10's median error is 26% (0.53 eV; always guessing the measured median gives 15%), and it binds too strongly in 21. That misses our mark of 10%.", "A harder search from other starts, begun on another potential, was made for 7 random cases of this sort (1 slower one had not ended, and may do worse). It changed none of 27 barriers by over 0.03 eV, and 1 more had a value in only one of the searches. Rearranged structures are only met by chance, and it met one over 0.1 eV below the usual search's lowest in none of those cases.", "In 4 random cases at steps, one more layer with a finer k-mesh and more vacuum changed barriers by a mean of 0.02 eV (4% of their mean size) and at most 0.05 eV, and adsorption energies by a mean of 0.01 eV (1% or less of their mean size) and at most 0.01 eV. It changed one case's Ehrlich–Schwoebel barriers by more, from +0.09 to -0.06 eV by a hop, and from -0.07 to -0.16 by exchange. Wider terraces weren't tried. "], "meanings": "An adsorption energy is from the clean slab and the free atom, and is negative where the atom binds. The terrace's hop runs along the step, between the first and second rows behind the edge's own. A barrier for descending counts from the lowest site at the brink, or from the terrace's if the brink has none. An Ehrlich–Schwoebel barrier is the descent's saddle less that of the terrace's hop. In an exchange the adatom takes the place of an atom of the edge, and pushes it out to the step's foot. Exchange on the terrace and along the foot isn't covered, though on some (100) faces it is the terrace's easier move.", "energies_eV": {"barrier for hopping on the terrace": {"r²SCAN+rVV10": 0.078, "PBEsol": 0.088, "RPBE": 0.067}, "barrier for hopping along the step's foot": {"r²SCAN+rVV10": 0.28, "PBEsol": 0.302, "RPBE": 0.184}, "barrier for descending by a hop": {"r²SCAN+rVV10": 0.329, "PBEsol": 0.325, "RPBE": 0.228}, "Ehrlich–Schwoebel barrier, by a hop": {"r²SCAN+rVV10": 0.215, "PBEsol": 0.171, "RPBE": 0.078}, "barrier for descending by exchange": {"r²SCAN+rVV10": 0.306, "PBEsol": 0.398, "RPBE": 0.344}, "Ehrlich–Schwoebel barrier, by exchange": {"r²SCAN+rVV10": 0.192, "PBEsol": 0.244, "RPBE": 0.194}, "energy at the step's foot, from the terrace": {"r²SCAN+rVV10": -0.587, "PBEsol": -0.567, "RPBE": -0.331}, "adsorption energy at the step's foot": {"r²SCAN+rVV10": -3.137, "PBEsol": -3.015, "RPBE": -1.971}}, "agreement_between_methods": ["The barrier for hopping along the step's foot spans 0.118 eV among these 3 methods, or 46% of their mean size.", "The adsorption energy at the step's foot spans 1.166 eV among these 3 methods, or 43% of their mean size.", "Of descent by a hop and descent by exchange, descent by a hop is lower in PBEsol and RPBE, while descent by exchange is lower in r²SCAN+rVV10.", "They agree on the sign of each energy that more than one of them gives."], "rates_per_second": {"about": "At 25, 100, 250 and 400 °C, for crossing one copy of that saddle from the site that its barrier counts from, by transition-state theory with no tunnelling or recrossing. Every method takes r²SCAN+rVV10's prefactors, which treat the adatom alone, on a held slab, as a quantum harmonic oscillator. The prefactors haven't been checked against measurements, and an error of 0.1 eV in a barrier changes a rate 49-fold at 25 °C and 5.6-fold at 400 °C.", "hopping on the terrace": {"prefactor": "1.3e12, 1.3e12, 1.3e12, 1.3e12 (from vibrations of 1.6, 2.2 and 4.1 THz at the site, and 2.6 and 4.1 THz across the saddle)", "note": "The barrier is under 3 kT from 25 °C in RPBE, and from 100 °C in r²SCAN+rVV10 and PBEsol. The motion is then no longer by separate hops, and the rate is only a scale.", "r²SCAN+rVV10": "6.3e10, 1.2e11, 2.3e11, 3.4e11", "PBEsol": "4.3e10, 8.5e10, 1.9e11, 2.9e11", "RPBE": "9.7e10, 1.6e11, 3.0e11, 4.2e11", "fastest_over_slowest": "2.3, 1.9, 1.6, 1.4"}, "hopping along the step's foot": {"prefactor": "1.6e12, 1.6e12, 1.6e12, 1.6e12 (from vibrations of 1.9, 3.0 and 3.7 THz at the site, and 3.4 and 3.8 THz across the saddle)", "r²SCAN+rVV10": "3.0e7, 2.7e8, 3.2e9, 1.3e10", "PBEsol": "1.3e7, 1.3e8, 2.0e9, 8.8e9", "RPBE": "1.2e9, 5.3e9, 2.7e10, 6.7e10", "fastest_over_slowest": "99, 39, 14, 7.6"}, "descending by a hop": {"prefactor": "1.6e12, 1.6e12, 1.6e12, 1.6e12 (from vibrations of 2.0, 2.1 and 4.1 THz at the site, and 2.6 and 4.1 THz across the saddle)", "r²SCAN+rVV10": "4.5e6, 5.9e7, 1.1e9, 5.6e9", "PBEsol": "5.2e6, 6.6e7, 1.2e9, 6.0e9", "RPBE": "2.3e8, 1.4e9, 1.0e10, 3.2e10", "fastest_over_slowest": "51, 23, 9.4, 5.7"}, "descending by exchange": {"prefactor": "1.3e12, 1.3e12, 1.3e12, 1.3e12 (assumed to be that for hopping on the terrace, so these rates may be tenfold off or more)", "r²SCAN+rVV10": "8.9e6, 9.7e7, 1.5e9, 6.8e9", "PBEsol": "2.5e5, 5.6e6, 1.9e8, 1.4e9", "RPBE": "2.0e6, 3.0e7, 6.4e8, 3.5e9", "fastest_over_slowest": "36, 17, 7.7, 4.9"}}, "sites_and_saddles_in_r²SCAN+rVV10": {"terrace site": {"nearest_neighbours_A": "2 Au at 2.70, 1 Au at 2.76", "distance_beyond_the_edge's_row_A": -4.21, "height_over_the_edge's_row_A": 2.29, "most_displaced_atom_of_the_slab": "Au, by 0.09 Å", "adatom's_Bader_charge_e": 0.29, "adatom's_Hirshfeld_moment_muB": 0.0, "change_in_the_work_function_eV": -0.39, "atoms_around_the_adatom_A": "Ag 0.00 0.00 0.00; Au 1.52 -0.23 -2.22; Au -1.52 -0.23 -2.22; Au 0.00 2.16 -1.72; Au 0.00 -2.60 -2.55; Au -2.92 2.16 -1.73; Au 2.92 2.16 -1.73"}, "saddle on the terrace": {"energy_over_the_terrace_site_eV": 0.078, "nearest_neighbours_A": "2 Au at 2.66, 1 Au at 3.10, 1 Au at 3.11", "distance_beyond_the_edge's_row_A": -3.61, "height_over_the_edge's_row_A": 2.25, "most_displaced_atom_of_the_slab": "Au, by 0.19 Å", "adatom's_Bader_charge_e": 0.29, "adatom's_Hirshfeld_moment_muB": 0.0, "change_in_the_work_function_eV": -0.39, "adatom's_rough_share_of_the_motion_along_the_path": 0.94, "atoms_around_the_adatom_A": "Ag 0.00 0.00 0.00; Au -0.81 -0.90 -2.37; Au 0.77 1.66 -1.93; Au -2.15 1.48 -1.67; Au 2.10 -0.83 -2.14; Au 0.69 -3.24 -2.66"}, "site at the brink": {"energy_over_the_terrace_site_eV": -0.037, "nearest_neighbours_A": "1 Au at 2.70, 2 Au at 2.71", "distance_beyond_the_edge's_row_A": -0.66, "height_over_the_edge's_row_A": 2.19, "most_displaced_atom_of_the_slab": "Au, by 0.07 Å", "adatom's_Bader_charge_e": 0.25, "adatom's_Hirshfeld_moment_muB": 0.0, "change_in_the_work_function_eV": -0.4, "atoms_around_the_adatom_A": "Ag 0.00 0.00 0.00; Au 0.00 -1.41 -2.30; Au -1.50 1.06 -2.00; Au 1.50 1.06 -2.00; Au 2.90 -1.38 -2.25; Au -2.90 -1.38 -2.25"}, "saddle of the descent by a hop": {"energy_over_the_terrace_site_eV": 0.292, "nearest_neighbours_A": "2 Au at 2.65", "distance_beyond_the_edge's_row_A": 1.12, "height_over_the_edge's_row_A": 1.92, "most_displaced_atom_of_the_slab": "Au, by 0.07 Å", "adatom's_Bader_charge_e": 0.22, "adatom's_Hirshfeld_moment_muB": 0.0, "change_in_the_work_function_eV": -0.38, "adatom's_rough_share_of_the_motion_along_the_path": 0.98, "atoms_around_the_adatom_A": "Ag 0.00 0.00 0.00; Au -1.50 -0.77 -2.04; Au 1.50 -0.77 -2.04; Au 0.00 -3.16 -2.31; Au 0.00 0.85 -3.89; Au -2.91 -3.18 -2.33; Au 2.91 -3.18 -2.33; Au -4.37 -0.79 -2.08; Au 4.37 -0.79 -2.08; Au -2.90 0.85 -3.90; Au 2.90 0.85 -3.90"}, "saddle of the descent by exchange": {"energy_over_the_terrace_site_eV": 0.27, "nearest_neighbours_A": "1 Au at 2.63, 1 Au at 2.71, 1 Au at 2.74, 1 Au at 3.10", "distance_beyond_the_edge's_row_A": -0.78, "height_over_the_edge's_row_A": 1.73, "most_displaced_atom_of_the_slab": "Au, by 1.11 Å, with its neighbours 1 Ag at 2.63, 1 Au at 2.68, 1 Au at 2.70, 1 Au at 2.87, 1 Au at 2.89 Å", "adatom's_Bader_charge_e": 0.25, "adatom's_Hirshfeld_moment_muB": 0.0, "change_in_the_work_function_eV": -0.22, "adatom's_rough_share_of_the_motion_along_the_path": 0.29, "atoms_around_the_adatom_A": "Ag 0.00 0.00 0.00; Au -0.13 2.17 -1.47; Au 1.38 -1.45 -1.83; Au -1.50 -1.41 -1.81; Au 2.53 1.03 -1.47; Au -2.77 1.05 -1.49; Au -0.08 0.16 -3.94"}, "site at the step's foot": {"energy_over_the_terrace_site_eV": -0.587, "nearest_neighbours_A": "1 Au at 2.69, 4 Au at 2.83", "distance_beyond_the_edge's_row_A": 2.52, "height_over_the_edge's_row_A": -0.01, "most_displaced_atom_of_the_slab": "Au, by 0.32 Å", "adatom's_Bader_charge_e": 0.27, "adatom's_Hirshfeld_moment_muB": 0.0, "change_in_the_work_function_eV": -0.12, "atoms_around_the_adatom_A": "Ag 0.00 0.00 0.00; Au 0.00 -0.97 -2.51; Au 1.45 1.59 -1.84; Au -1.45 1.59 -1.84; Au 1.44 -2.41 -0.36; Au -1.44 -2.41 -0.36; Au 2.91 -0.82 -2.24; Au -2.91 -0.83 -2.24"}, "saddle along the step's foot": {"energy_over_the_terrace_site_eV": -0.308, "nearest_neighbours_A": "2 Au at 2.67, 2 Au at 2.88", "distance_beyond_the_edge's_row_A": 2.53, "height_over_the_edge's_row_A": 0.07, "most_displaced_atom_of_the_slab": "Au, by 0.20 Å", "adatom's_Bader_charge_e": 0.28, "adatom's_Hirshfeld_moment_muB": 0.0, "change_in_the_work_function_eV": -0.16, "adatom's_rough_share_of_the_motion_along_the_path": 0.86, "atoms_around_the_adatom_A": "Ag 0.00 0.00 0.00; Au 0.00 -2.64 -0.40; Au 0.00 1.66 -2.09; Au 1.45 -0.88 -2.32; Au -1.46 -0.88 -2.32; Au 2.90 1.57 -1.98; Au -2.90 1.57 -1.98; Au 2.88 -2.51 -0.48; Au -2.88 -2.51 -0.48"}}, "clean_surface": {"work_function_eV": {"r²SCAN+rVV10": 5.19, "PBEsol": 5.21, "RPBE": 4.96}}, "free_atom": {"moment_muB": {"r²SCAN+rVV10": 1.0, "PBEsol": 1.0, "RPBE": 1.0}}, "run_times": ["r²SCAN+rVV10 relaxation of a bulk metal in the DFT code (1 atoms): 8 s on 8 vCPUs (AMD EPYC).", "r²SCAN+rVV10 relaxation of a clean slab (96 atoms): 1,033 s on 16 vCPUs (Intel Xeon).", "search for sites and paths on the learned potential PET-MAD-S v1.6.0 (97 atoms): 266 s on 8 vCPUs (AMD EPYC).", "r²SCAN+rVV10 single points that steer the search in the DFT code, 4 runs (97 atoms): 198 to 367 s each on 16 vCPUs (AMD EPYC, Intel Xeon).", "search for sites and paths on the learned potential PET-MAD-S v1.6.0, corrected to the DFT points so far, 4 runs (97 atoms): 193 to 400 s each on 8 vCPUs (AMD EPYC, Intel Xeon).", "r²SCAN+rVV10 points that settle a minimum, and its search for lower states, in the DFT code, 4 runs (97 atoms): 719 to 3,052 s each on 16 vCPUs (AMD EPYC, Intel Xeon).", "r²SCAN+rVV10 points that settle a saddle, and its search for lower states, in the DFT code, 4 runs (97 atoms): 903 to 1,387 s each on 16 vCPUs (AMD EPYC, Intel Xeon).", "r²SCAN+rVV10 single point of a clean slab, with the search for lower states, in the DFT code (96 atoms): 1,670 s on 16 vCPUs (Intel Xeon).", "r²SCAN+rVV10 states of a free atom in the DFT code (1 atoms): 28 s on 8 vCPUs (AMD EPYC).", "r²SCAN+rVV10 single points for the adatom's vibrations in the DFT code, 6 runs (97 atoms): 569 to 1,117 s each on 16 vCPUs (AMD EPYC 9755, Intel Xeon 6975P-C, Intel Xeon Platinum 8488C).", "PBEsol relaxation of a bulk metal in the DFT code (1 atoms): 7 s on 8 vCPUs (AMD EPYC).", "PBEsol relaxation of a clean slab, 2 runs (96 atoms): 101 to 1,015 s each on 16 vCPUs (Intel Xeon, Intel Xeon 6975P-C).", "PBEsol single point of a clean slab, with the search for lower states, in the DFT code (96 atoms): 1,478 s on 16 vCPUs (Intel Xeon).", "PBEsol states of a free atom in the DFT code (1 atoms): 9 s on 8 vCPUs (AMD EPYC).", "PBEsol points that settle a minimum, and its search for lower states, in the DFT code, 3 runs (97 atoms): 389 to 595 s each on 16 vCPUs (AMD EPYC).", "PBEsol points that settle a saddle, and its search for lower states, in the DFT code, 4 runs (97 atoms): 347 to 524 s each on 16 vCPUs (AMD EPYC, Intel Xeon).", "RPBE relaxation of a bulk metal in the DFT code (1 atoms): 7 s on 8 vCPUs (AMD EPYC).", "RPBE relaxation of a clean slab, 2 runs (96 atoms): 78 to 1,030 s each on 16 vCPUs (AMD EPYC, Intel Xeon Platinum 8488C).", "RPBE single point of a clean slab, with the search for lower states, in the DFT code (96 atoms): 596 s on 16 vCPUs (Intel Xeon).", "RPBE states of a free atom in the DFT code (1 atoms): 10 s on 8 vCPUs (AMD EPYC).", "RPBE points that settle a minimum, and its search for lower states, in the DFT code, 3 runs (97 atoms): 415 to 441 s each on 16 vCPUs (AMD EPYC).", "RPBE points that settle a saddle, and its search for lower states, in the DFT code, 4 runs (97 atoms): 414 to 654 s each on 16 vCPUs (AMD EPYC).", "PBEsol points that settle a minimum, and its search for lower states, in the DFT code (97 atoms): 40 s on one H100.", "RPBE points that settle a minimum, and its search for lower states, in the DFT code (97 atoms): 37 s on one H100."]}